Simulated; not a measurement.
{"formula": "BAs", "space_group": "F-43m", "property": "a dopant's or impurity's charge states, levels and formation energy", "of": {"defect": "interstitial C"}, "series": ["Guests between the atoms in BAs (F-43m)", "C between the atoms in different crystals"], "results": {"r²SCAN": {"method": {"name": "r²SCAN supercell at one k-point, searched from several starting structures in PBEsol, corrected for its size, and set against HSE06's band edges, with the energies of the states that are stable or nearly so from a larger supercell of 128 atoms at four k-points", "program": "VASP 6.6.1 for the supercells and the alignment of the band edges, and our DFT code for the host's permittivities, gap in HSE06 and competing phases, with our own scripts for the search, the relaxations and the size correction", "known_error": "As it's run here, against 10 measured levels of interstitials (all in Si or Ge), this method was 0.08 eV off on average, or 7% of the gap (18% at worst), where guessing mid-gap is 27% off. Any that it didn't find in the gap (2) count as at its edge. That passed our mark. The tests of the method as it's run here weren't blind: the calculation, and our rules for which values count, were refined after results on those cases had been seen, though nothing was fitted to them. Formation energies were checked only for 8 interstitial 3d metals in Si, and were 0.43 eV (16%) from measured ones on average, and mostly too low.", "formation_energies": "They are VASP's, all lowered by 0.02 eV, which is our DFT code's difference from it on single points at a charge of 0, each with its own elements. That is because VASP's PAW files here are lighter."}, "values": {"host_band_gap_in_HSE06_eV": 1.83, "stable_charges": [1, 0, -1], "transition_levels": [{"charges": "+1/0", "above_valence_band_eV": 0.77, "below_conduction_band_eV": 1.06}, {"charges": "0/-1", "above_valence_band_eV": 1.08, "below_conduction_band_eV": 0.75}], "formation_energy_with_fermi_level_at_valence_band_top_eV": {"+2": 5.58, "+1": 4.82, "0": 5.59, "-1": 6.67, "-2": 8.88}, "formation_energy_with_fermi_level_in_mid_gap_eV": 5.59, "growth_for_these_energies": {"favours_the_defect": "most", "chemical_potentials_from_elements_at_0_K_eV": {"C": 0.0}, "in_equilibrium_with": ["elemental C"]}, "unpaired_electrons": {"+1": 1, "0": 2, "-1": 1}, "capture_of_a_carrier": {"check_of_the_relaxation_energy": {"method": "r²SCAN in VASP, on its own structures, corrected for each cell's size", "in_the_first_supercell_at_one_k_point_eV": 0.73, "in_128_atoms_with_four_k_points_eV": 0.52, "note": "If the defect's level is nearly degenerate, those four can hide a real Jahn–Teller distortion, and that cell's value may itself be too low."}, "doubt": "In r²SCAN a larger supercell with four k-points makes the relaxation energy 29% lower. If the defect's level is nearly degenerate, those four can hide a real Jahn–Teller distortion, and that cell's value may itself be too low. Neither cell's value is known to be right. This capture's own is the first cell's, so it and the distance, Huang–Rhys factor, barrier and emission that go with it can't be trusted. The zero-phonon line doesn't depend on it.", "charge_before": 1, "captures": "electron", "zero_phonon_line_eV": 1.06, "relaxation_energy_eV": 0.73, "mean_phonon_energy_meV": null, "huang_rhys_factor": null, "classical_barrier_to_nonradiative_capture_eV": null, "emission_peak_if_radiative_eV": null, "emission_width_at_300_K_eV": null}}, "bader_charges": {"method": "Bader's partition of r²SCAN's density in our DFT code, on VASP's structures and spins, in units of e. They are usually much smaller than formal charges.", "by_the_cell's_charge": {"+1": {"guest": -1.59, "nearest_neighbours": [{"element": "B", "count": 1, "mean_charge": 0.93, "in_the_perfect_crystal": 0.21}]}, "0": {"guest": -1.85, "nearest_neighbours": [{"element": "B", "count": 2, "mean_charge": 0.86, "in_the_perfect_crystal": 0.21}, {"element": "As", "count": 1, "mean_charge": 0.12, "in_the_perfect_crystal": -0.21}]}, "−1": {"guest": -1.91, "nearest_neighbours": [{"element": "B", "count": 2, "mean_charge": 0.91, "in_the_perfect_crystal": 0.21}]}}}, "second_code": {"method": "Our DFT code repeated the stable states in r²SCAN as single points on VASP's structures and spins, with its own PAW files and its own energies of the elements. It then searched each for a lower electronic state, with the spin free and the atoms held. The structures, the band edges, any change in a larger supercell and any hydrogen-like estimate are taken from the first calculation, so those aren't checked.", "levels_above_valence_band": {"(+1/0)": {"VASP_eV": 0.77, "dft_eV": 0.76, "difference_as_percent_of_the_gap": -0.6}, "(0/−1)": {"VASP_eV": 1.08, "dft_eV": 1.07, "difference_as_percent_of_the_gap": -0.4}}, "formation_energy_from_the_elements_in_mid_gap": {"VASP_eV": 5.6, "dft_eV": 5.59, "difference_as_percent": -0.3}, "search_by_charge": {"+1": "It found no state more than 0.05 eV lower.", "0": "It found no state more than 0.05 eV lower.", "−1": "It found no state more than 0.05 eV lower."}}}, "HSE06": {"method": {"name": "HSE06 supercell at one k-point, with the atoms relaxed from where r²SCAN left them after a search in PBEsol, and corrected for its size, with r²SCAN's changes of energy in a larger supercell of 128 atoms at four k-points", "program": "Our DFT code, after the semilocal runs in VASP 6.6.1, with our own scripts for the search, the relaxations and the size correction", "known_error": "As it's run here, against 9 measured levels of interstitials (all in Si or Ge), this method was 0.13 eV off on average, or 12% of the gap (28% at worst), where guessing mid-gap is 26% off. Any that it didn't find in the gap (2) count as at its edge. That missed our pass mark, since it lacked over a fifth of the levels. It gave no value for 1 more. The tests of the method as it's run here weren't blind: the calculation, and our rules for which values count, were refined after results on those cases had been seen, though nothing was fitted to them."}, "values": {"host_band_gap_eV": 1.83, "stable_charges": [1, 0, -1], "transition_levels": [{"charges": "+1/0", "above_valence_band_eV": 0.79, "below_conduction_band_eV": 1.04}, {"charges": "0/-1", "above_valence_band_eV": 1.03, "below_conduction_band_eV": 0.8}]}}, "DD-RSH-CAM": {"method": {"name": "DD-RSH-CAM supercell at one k-point, with the atoms relaxed from where r²SCAN left them after a search in PBEsol, and corrected for its size, with r²SCAN's changes of energy in a larger supercell of 128 atoms at four k-points", "program": "Our DFT code, after the semilocal runs in VASP 6.6.1, with our own scripts for the search, the relaxations and the size correction", "known_error": "As it's run here, against 9 measured levels of interstitials (all in Si or Ge), this method was 0.23 eV off on average, or 20% of the gap (54% at worst), and mostly too high, where guessing mid-gap is 26% off. Any that it didn't find in the gap (2) count as at its edge. That missed our pass mark, since it lacked over a fifth of the levels. It gave no value for 1 more. The tests of the method as it's run here weren't blind: the calculation, and our rules for which values count, were refined after results on those cases had been seen, though nothing was fitted to them."}, "values": {"host_band_gap_eV": 1.79, "stable_charges": [1, 0, -1], "transition_levels": [{"charges": "+1/0", "above_valence_band_eV": 0.78, "below_conduction_band_eV": 1.02}, {"charges": "0/-1", "above_valence_band_eV": 1.01, "below_conduction_band_eV": 0.78}], "capture_of_a_carrier": {"check_of_the_relaxation_energy": {"method": "r²SCAN in VASP, on its own structures, corrected for each cell's size", "in_the_first_supercell_at_one_k_point_eV": 0.23, "in_128_atoms_with_four_k_points_eV": 0.21}, "charge_before": -1, "captures": "hole", "zero_phonon_line_eV": 1.01, "relaxation_energy_eV": 0.23, "mean_phonon_energy_meV": 43, "huang_rhys_factor": 5.4, "classical_barrier_to_nonradiative_capture_eV": 0.65, "emission_peak_if_radiative_eV": 0.78, "emission_width_at_300_K_eV": 0.29}}}}, "formation_energy_from_the_elements_in_mid_gap": {"about": "The guest comes from its element at 0 K, and any atom that it replaces returns to its own, so no compound limits their chemical potentials. The Fermi level is in the middle of HSE06's gap, and each method has its own lowest charge there. The elements have r²SCAN's structures and magnetic orders in each method, but for weak moments and moves worth under 0.05 eV, and any change that r²SCAN found in a larger supercell is added in each. Unless it's noted otherwise, the r²SCAN and rev-vdW-DF2 values are VASP's, shifted by our DFT code's difference from it on single points in r²SCAN. The HSE06 value comes from the same code and supercells as its levels, with no dispersion forces. The rev-vdW-DF2 value comes from single points in VASP on r²SCAN's structures and spins, at each charge within 0.5 eV of the lowest in r²SCAN. HSE06's and rev-vdW-DF2's formation energies haven't been checked against measurements.", "r²SCAN": {"program": "VASP, shifted towards our DFT code", "charge": 0, "energy_eV": 5.59}, "HSE06": {"program": "our DFT code", "charge": 0, "energy_eV": 5.76, "by_charge_with_fermi_level_at_valence_band_top_eV": {"+1": 4.97, "0": 5.76, "−1": 6.79}}, "rev-vdW-DF2": {"program": "VASP, shifted towards our DFT code", "charge": 0, "energy_eV": 5.48}, "agreement": {"on_the_sign": "they agree", "spread_eV": 0.28, "spread_as_percent_of_the_mean_size": 5}}, "explaining_quantities": {"about": "These are for the first supercell, and the charges that came out stable, except those whose energy is only an estimate. Each functional relaxes from the last one's structure, and stops once it's predicted to gain under 8 meV more (16 in r²SCAN, after its first step), so distances may be a few hundredths of an Å off its own minimum, or still the last one's. One k-point can split bonds that should be equal, by as much as 6% for a soft centre in a narrow gap, and so a splitting of that size doesn't show a real distortion. A guest's move off its site may be false too. Orbitals are Kohn–Sham ones at the supercell's one k-point, which misses the band edges, and count from that functional's own valence-band top with no correction for the cell's charge, so they aren't transition levels. The nearest atoms needn't all be bonded.", "host_band_edges_on_r²SCAN's_structure_with_the_mean_potentials_aligned": {"r²SCAN": {"valence_band_top_eV": 0.0, "conduction_band_bottom_eV": 1.37}, "HSE06": {"valence_band_top_eV": -0.3, "conduction_band_bottom_eV": 1.52}}, "host_static_permittivity_in_r²SCAN_principal_values": [9.4, 9.4, 9.4], "r²SCAN": {"moments_and_shares": "within VASP's atomic spheres", "by_charge": {"+1": {"no_atom_moved_in_this_functional": true, "nearest_atoms_Å": {"B": [1.42], "As": [1.87, 1.91, 2.79]}, "largest_move_of_a_host_atom_Å": 0.64, "the_cell's_moment_μB": 1, "moment_on_the_guest_μB": 0.4, "highest_filled_orbital": {"eV": -0.43, "percent_on_the_guest": 9}, "lowest_empty_orbital": {"eV": 1.16, "percent_on_the_guest": 39}}, "0": {"nearest_atoms_Å": {"B": [1.52, 1.53], "As": [1.82, 2.74]}, "largest_move_of_a_host_atom_Å": 0.76, "the_cell's_moment_μB": 2, "moment_on_the_guest_μB": 0.37, "highest_filled_orbital": {"eV": 0.14, "percent_on_the_guest": 4}, "lowest_empty_orbital": {"eV": 0.87, "percent_on_the_guest": 3}}, "-1": {"nearest_atoms_Å": {"B": [1.5, 1.51], "As": [1.85, 2.74]}, "largest_move_of_a_host_atom_Å": 0.87, "the_cell's_moment_μB": 1, "moment_on_the_guest_μB": 0.35, "highest_filled_orbital": {"eV": 0.48, "percent_on_the_guest": 4}, "lowest_empty_orbital": {"eV": 1.52, "percent_on_the_guest": 34}}}}, "HSE06": {"moments_and_shares": "Hirshfeld's and Voronoi's, in our DFT code", "by_charge": {"+1": {"nearest_atoms_Å": {"B": [1.42], "As": [1.86, 1.91, 2.79]}, "largest_move_of_a_host_atom_Å": 0.64, "the_cell's_moment_μB": 1, "moment_on_the_guest_μB": 0.51, "highest_filled_orbital": {"eV": -0.51, "percent_on_the_guest": 1}, "lowest_empty_orbital": {"eV": 1.56, "percent_on_the_guest": 41}}, "0": {"nearest_atoms_Å": {"B": [1.52, 1.53], "As": [1.81, 2.75]}, "largest_move_of_a_host_atom_Å": 0.77, "the_cell's_moment_μB": 2, "moment_on_the_guest_μB": 0.48, "highest_filled_orbital": {"eV": 0.13, "percent_on_the_guest": 4}, "lowest_empty_orbital": {"eV": 1.32, "percent_on_the_guest": 4}}, "-1": {"no_atom_moved_in_this_functional": true, "nearest_atoms_Å": {"B": [1.5, 1.51], "As": [1.85, 2.74]}, "largest_move_of_a_host_atom_Å": 0.87, "the_cell's_moment_μB": 1, "moment_on_the_guest_μB": 0.45, "highest_filled_orbital": {"eV": 0.49, "percent_on_the_guest": 4}, "lowest_empty_orbital": {"eV": 1.97, "percent_on_the_guest": 35}}}}, "DD-RSH-CAM": {"moments_and_shares": "Hirshfeld's and Voronoi's, in our DFT code", "by_charge": {"+1": {"nearest_atoms_Å": {"B": [1.42], "As": [1.86, 1.91, 2.79]}, "largest_move_of_a_host_atom_Å": 0.64, "the_cell's_moment_μB": 1, "moment_on_the_guest_μB": 0.51, "highest_filled_orbital": {"eV": -0.5, "percent_on_the_guest": 1}, "lowest_empty_orbital": {"eV": 1.62, "percent_on_the_guest": 39}}, "0": {"nearest_atoms_Å": {"B": [1.52, 1.53], "As": [1.81, 2.75]}, "largest_move_of_a_host_atom_Å": 0.77, "the_cell's_moment_μB": 2, "moment_on_the_guest_μB": 0.47, "highest_filled_orbital": {"eV": 0.13, "percent_on_the_guest": 5}, "lowest_empty_orbital": {"eV": 1.32, "percent_on_the_guest": 3}}, "-1": {"no_atom_moved_in_this_functional": true, "nearest_atoms_Å": {"B": [1.5, 1.51], "As": [1.85, 2.74]}, "largest_move_of_a_host_atom_Å": 0.87, "the_cell's_moment_μB": 1, "moment_on_the_guest_μB": 0.44, "highest_filled_orbital": {"eV": 0.46, "percent_on_the_guest": 4}, "lowest_empty_orbital": {"eV": 1.99, "percent_on_the_guest": 33}}}}}, "structure": {"host": {"relaxed_in": "r²SCAN", "relaxed_by": "our DFT code", "cell": {"a": 4.784}, "sites": [["B", "4a", 0, 0, 0], ["As", "4c", 0.25, 0.25, 0.25]], "starting_structure": "a measured one from the Crystallography Open Database"}, "defect_in_r²SCAN": {"supercell_vectors_Å": [[-7.177, 0.0, 7.177], [0.0, 7.177, 7.177], [-7.177, 7.177, 0.0]], "the_16_nearest_atoms_from_the_guest_by_charge_Å": {"+1": [["B", 1.42, 0.02, -0.13], ["As", -0.67, -1.29, 1.17], ["As", -0.62, 1.22, -1.33], ["As", 2.18, 1.28, 1.17], ["As", 2.16, -1.28, -1.4], ["B", -1.69, 0.01, 2.34], ["B", -1.69, 2.42, -0.06], ["B", -1.68, -2.44, -0.12], ["B", -1.67, -0.05, -2.52], ["As", -2.87, 1.19, 1.11], ["B", 0.78, 2.36, 2.27], ["As", -2.86, -1.23, -1.31], ["B", 0.76, -2.38, 2.27], ["B", 0.79, 2.33, -2.44], ["B", 0.79, -2.39, -2.48], ["As", -0.41, 1.17, 3.47]], "0": [["B", -1.05, -1.05, -0.32], ["B", 1.04, 1.04, -0.41], ["As", 0.27, 0.27, 1.77], ["As", 0.07, -2.37, -1.38], ["As", -2.37, 0.07, -1.38], ["As", 2.46, 0.01, -1.4], ["As", 0.0, 2.47, -1.4], ["B", 1.34, -1.23, 2.48], ["B", -1.23, 1.34, 2.47], ["B", 1.27, -1.19, -2.58], ["B", -1.19, 1.27, -2.58], ["As", -2.28, -2.27, 1.04], ["As", 2.35, 2.35, 1.06], ["As", 2.42, -2.32, 1.1], ["As", -2.33, 2.42, 1.1], ["B", 1.23, -3.52, -0.11]], "-1": [["B", 1.04, 1.04, -0.32], ["B", -1.02, -1.02, -0.44], ["As", -0.42, -0.42, 1.75], ["As", 2.35, -0.07, -1.41], ["As", -0.08, 2.35, -1.41], ["As", -0.02, -2.46, -1.43], ["As", -2.47, -0.02, -1.43], ["B", -1.32, 1.22, 2.44], ["B", 1.22, -1.31, 2.44], ["B", 1.18, -1.28, -2.62], ["B", -1.29, 1.18, -2.62], ["As", 2.23, 2.24, 1.0], ["As", 2.3, -2.42, 1.07], ["As", -2.42, 2.31, 1.07], ["As", -2.41, -2.41, 0.97], ["B", 3.5, -1.25, -0.14]]}}}, "notes": {"on all the methods": ["Charges from +4 to −2 were calculated, in a supercell of 54 atoms whose images lie 10.1 Å apart. There, at one mean-value k-point, away from Γ, VASP relaxed 106 defect structures with PBEsol, and then, with r²SCAN, the best at each charge that the defect held. A relaxation stops, often at its first step in the second functional, once it is predicted to gain under 4 meV more in the first or 8 meV in the second (16 after its first step), and that gain is counted. One that runs out of steps may have up to 50 meV left. The size correction (after Kumagai and Oba) uses a static permittivity of 9.4. Of the structures in PBEsol, 60 began from random places, at charges of +2, +1, 0, −1 and −2. Where PBEsol left other forms near the best there, the lowest few were relaxed in r²SCAN too. Last, two in PBEsol began from the best structure of a nearby charge. That stage, with its finds carried to nearby charges, lowered the first supercell's own state by 0.27 eV at +1.", "Only its likeliest places and some random ones were calculated, so a lower one may have been missed.", "A guest that takes a host atom's site, and leaves that atom between the others, can count as this defect too, but the search often misses such forms. The values aren't compared with those of the two as separate defects, which may cost less.", "Only the nearest neighbours are listed, so longer bonds may be left out.", "Every value leaves out spin–orbit coupling, which in r²SCAN narrows the host's gap by 0.07 eV (5%).", "The host was relaxed with its symmetry kept. On a coarser k-mesh that both codes took, VASP's gap with the supercell's PAW files differs from our DFT code's in HSE06 by +0.004 eV (+0.2%), and in DD-RSH-CAM by +0.047 eV (+2.6%). The conduction-band bottom is set by our DFT code's gap, so depths below it from VASP's cells would change by as much against VASP's own.", "DD-RSH-CAM's share of exact exchange comes from the electronic permittivity in r²SCAN, and wasn't made self-consistent. Fitted to the screening in the random-phase approximation on r²SCAN's bands, its inverse range is 1.37 Å⁻¹.", "The search can still miss a lower structure. In 91 settled defects of a random sample, twelve further random starting structures at each charge that they held lowered the least energy at some Fermi level by over 0.1 eV in 11, in r²SCAN's first supercell. The median of those falls was 0.4 eV (17% of the gap), and the largest 1.9 eV. Counting unstable charges too, 27 of 424 states fell by over 0.1 eV. This record's values include no such further random structures.", "At a charge of +1, the stage with random starts replaced the search's earlier state, for a gain of under 0.5 eV. That earlier state didn't go on to any larger supercell or hybrid, where it could be the lower. ", "To scale any error here, 0.1 eV is 5.5% of this crystal's gap in HSE06. The tests and other runs of ours that the methods' notes cite mostly used earlier builds of the programs."], "on r²SCAN": ["Aligned by the mean electrostatic potential, HSE06's valence-band top lies 0.30 eV below r²SCAN's, and its conduction-band bottom 0.15 eV above r²SCAN's, whose gap is 1.37 eV with the supercell's settings. Unless it is said below, a deep level stays put while those edges move, so its depth changes by that edge's shift.", "With r²SCAN, VASP also relaxed the states that are stable or nearly so in a larger supercell, of 128 atoms whose images lie 13.5 Å apart, and corrected them likewise. That changed their energies by −0.17 eV at +1, −0.10 eV at 0 and −0.16 eV at −1. In that cell they and the perfect crystal were last relaxed with four k-points in place of one, which by itself changed their energies by up to 0.02 eV. The results include those changes, while the structures and the relaxation that follows a capture are the first cell's. Any other charge takes the change of the nearest one that was repeated. Counting from the valence-band top, the first cell alone gave (+1/0) at 0.70 eV; (0/−1) at 1.14 eV. A still larger cell might move the formation energy by up to as much again, either way.", "At a charge of +1, with one unpaired electron and 59% of the atoms' spin on one C, it has 1 B at 1.42 Å. At a charge of 0, with two unpaired electrons and 53% of the atoms' spin on one C and one As, it has 2 B at 1.52 Å and 1 As at 1.82 Å, and one As atom has moved 0.8 Å away from it. At a charge of −1, with one unpaired electron and 51% of the atoms' spin on one C, it has 2 B at 1.51 Å, and one As atom has moved 0.9 Å away from it, and two As have formed a bond of 2.76 Å.", "At a charge of +1 the defect can capture an electron from the conduction-band bottom, which frees 1.06 eV. The atoms then rearrange, by 8.6 amu^½ Å in mass-weighted distance, and give 0.73 eV to phonons. An atom moves by 1.5 Å or more, even to the nearest copy of the final structure. Any error in HSE06's gap passes into these energies. So this capture's relaxation probably includes a step from one well to another, which one pair of parabolas doesn't describe, and no phonon energy, Huang–Rhys factor, barrier or width is given. The two charges' structures weren't found in matching places and orientations, and copies that are alike in the crystal can differ in energy in this supercell at its one k-point. So the final state was relaxed again from its copy nearest the initial structure, and ended 0.16 eV higher. The relaxation above is to the state as first found, and is unsure by at least that difference, which is 23% of it. In our tests of an earlier version of this method in GaN, emission peaks were 0.15 to 0.9 eV too low, or 4 to 26% of its gap. In r²SCAN a larger supercell with four k-points makes the relaxation energy 29% lower. If the defect's level is nearly degenerate, those four can hide a real Jahn–Teller distortion, and that cell's value may itself be too low. Neither cell's value is known to be right. This capture's own is the first cell's, so it and the distance, Huang–Rhys factor, barrier and emission that go with it can't be trusted. The zero-phonon line doesn't depend on it.", "The chemical potentials rest on energies at 0 K in r²SCAN, by our DFT code, of the elements, the host and any competing phases, each relaxed within its symmetry and searched for lower magnetic states in small cells. Those phases were picked from lists of known and predicted crystals by earlier calculations and learned potentials' estimates, so one may have been missed. Unmeasured cells that seem to be only the host with a little of the guest weren't counted."], "on HSE06": ["Our DFT code then relaxed the perfect cell and five of the defect's structures in HSE06, on the same lattice. The perfect cell's atoms hardly moved. The valence-band top is the perfect cell's highest level, moved by HSE06's step from its k-point to the true top, and the gap of 1.8 eV is HSE06's by our DFT code.", "At each structure's end our DFT code searched for a lower electronic state, with the net spin free. The atoms were held in that search, so it can miss a state that is lower only once they have moved. For the states that count it found none more than 0.03 eV lower.", "With r²SCAN, VASP also relaxed the states that are stable or nearly so in a larger supercell, of 128 atoms whose images lie 13.5 Å apart, and corrected them likewise. That changed their energies by −0.17 eV at +1, −0.10 eV at 0 and −0.16 eV at −1. In that cell they and the perfect crystal were last relaxed with four k-points in place of one, which by itself changed their energies by up to 0.02 eV. HSE06 wasn't run in that cell, and its energies at those charges are given the same changes. Any other charge takes the change of the nearest one that was repeated.", "Counting from the valence-band top, the study from r²SCAN's energies, in the same gap, has (+1/0) at 0.77 eV; (0/−1) at 1.08 eV.", "At a charge of +1, with one unpaired electron and 51% of the atoms' spin on one C, it has 1 B at 1.42 Å. At a charge of 0, with two unpaired electrons and 47% of the atoms' spin on one C and one As, it has 2 B at 1.52 Å and 1 As at 1.81 Å, and one As atom has moved 0.8 Å away from it. At a charge of −1, with one unpaired electron and 45% of the atoms' spin on one C, it has 2 B at 1.51 Å, and one As atom has moved 0.9 Å away from it, and two As have formed a bond of 2.76 Å.", "The defect's own relaxation in HSE06 gained 0.01 eV at +2, 0.01 eV at +1, 0.01 eV at 0, 0.00 eV at −1 and 0.01 eV at −2.", "The atoms then move, by 2.0 amu^½ Å in mass-weighted distance, and give 0.25 eV to phonons, so the emission peaks at 0.78 eV. By the forces that set off that motion, the phonons' mean energy is 44 meV, and so the Huang–Rhys factor is 5.8. That makes the band 0.25 eV wide at half its height in the cold, and 0.30 eV at 300 K. The two states' parabolas cross 0.59 eV up, which is the classical barrier to capture without light. Any error in HSE06's gap passes into these energies. Stiff modes rule the phonons' mean energy, so the Huang–Rhys factor is a lower bound. This hybrid's light, as it's calculated here, wasn't checked against measurement.", "The search can miss holes that are trapped on separate anions, and the hybrid was given a further start for them only where its notes say so, on one choice of atoms. So a state with several holes may lie lower than any here, by some tenths of an eV or more, which would move or add levels on the valence band's side."], "on DD-RSH-CAM": ["Our DFT code then relaxed the perfect cell and five of the defect's structures in DD-RSH-CAM, on the same lattice. The perfect cell's atoms hardly moved. The valence-band top is the perfect cell's highest level, moved by DD-RSH-CAM's step from its k-point to the true top, and the gap of 1.8 eV is DD-RSH-CAM's by our DFT code. DD-RSH-CAM's share of exact exchange falls from 100% at short range to 11% at long range, which is the inverse of the crystal's electronic permittivity, and is half way between at 0.3 Å.", "At each structure's end our DFT code searched for a lower electronic state, with the net spin free. The atoms were held in that search, so it can miss a state that is lower only once they have moved. For the states that count it found none more than 0.03 eV lower.", "With r²SCAN, VASP also relaxed the states that are stable or nearly so in a larger supercell, of 128 atoms whose images lie 13.5 Å apart, and corrected them likewise. That changed their energies by −0.17 eV at +1, −0.10 eV at 0 and −0.16 eV at −1. In that cell they and the perfect crystal were last relaxed with four k-points in place of one, which by itself changed their energies by up to 0.02 eV. DD-RSH-CAM wasn't run in that cell, and its energies at those charges are given the same changes. Any other charge takes the change of the nearest one that was repeated.", "As the Fermi level rises through the gap, the defect's charge goes from +1 to 0, then −1. (+1/0) lies 0.78 eV above the valence-band top and 1.02 eV below the conduction-band bottom. (0/−1) lies 1.01 eV above the valence-band top and 0.78 eV below the conduction-band bottom.", "Counting from the valence-band top, the study from r²SCAN's energies, in HSE06's gap of 1.8 eV, has (+1/0) at 0.77 eV; (0/−1) at 1.08 eV. That puts (+1/0) 1.06 eV and (0/−1) 0.75 eV below HSE06's conduction-band bottom.", "At a charge of +1, with one unpaired electron and 51% of the atoms' spin on one C, it has 1 B at 1.42 Å. At a charge of 0, with two unpaired electrons and 46% of the atoms' spin on one C and one As, it has 2 B at 1.52 Å and 1 As at 1.81 Å, and one As atom has moved 0.8 Å away from it. At a charge of −1, with one unpaired electron and 44% of the atoms' spin on one C, it has 2 B at 1.51 Å, and one As atom has moved 0.9 Å away from it, and two As have formed a bond of 2.76 Å.", "The defect's own relaxation in DD-RSH-CAM gained 0.01 eV at +2, 0.00 eV at +1, 0.01 eV at 0, 0.00 eV at −1 and 0.00 eV at −2.", "At a charge of −1 the defect can capture a hole from the valence-band top, which frees 1.01 eV. The atoms then move, by 1.9 amu^½ Å in mass-weighted distance, and give 0.23 eV to phonons, so the emission peaks at 0.78 eV. By the forces that set off that motion, the phonons' mean energy is 43 meV, and so the Huang–Rhys factor is 5.4. That makes the band 0.24 eV wide at half its height in the cold, and 0.29 eV at 300 K. The two states' parabolas cross 0.65 eV up, which is the classical barrier to capture without light. Any error in DD-RSH-CAM's gap passes into these energies. Stiff modes rule the phonons' mean energy, so the Huang–Rhys factor is a lower bound. This hybrid's light, as it's calculated here, wasn't checked against measurement.", "The charge 0 is stable by only 0.11 eV, which is within this method's error, so it may not be stable at all.", "The search can miss holes that are trapped on separate anions, and the hybrid was given a further start for them only where its notes say so, on one choice of atoms. So a state with several holes may lie lower than any here, by some tenths of an eV or more, which would move or add levels on the valence band's side."]}, "run_times": ["HSE06 single point, with a search for lower states, in our DFT code, 2 runs (54 to 55 atoms): 194 to 437 s each on 8 vCPUs (Intel Xeon).", "HSE06 relaxation, with a search for lower states, in our DFT code, 7 runs (54 to 55 atoms): 77 to 989 s each on 8 vCPUs (AMD EPYC, Intel Xeon).", "HSE06 band edges of the host in our DFT code (2 atoms): 6 s on 16 vCPUs (AMD EPYC).", "DD-RSH-CAM single point, with a search for lower states, in our DFT code, 2 runs (54 to 55 atoms): 145 to 249 s each on 8 vCPUs (AMD EPYC, Intel Xeon).", "DD-RSH-CAM relaxation, with a search for lower states, in our DFT code, 7 runs (54 to 55 atoms): 79 to 824 s each on 8 vCPUs (AMD EPYC, Intel Xeon).", "DD-RSH-CAM band edges of the host in our DFT code (2 atoms): 10 s on 16 vCPUs (AMD EPYC).", "HSE06 single point of a reference in our DFT code (4 atoms): 16 s on 8 vCPUs (AMD EPYC).", "r²SCAN single point, with a search for lower states, in our DFT code, 4 runs (54 to 55 atoms): 50 to 108 s each on 8 vCPUs (Intel Xeon).", "r²SCAN single point of a reference in our DFT code (4 atoms): 4 s on 8 vCPUs (AMD EPYC)."]}